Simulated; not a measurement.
{"formula": "RbInS2", "space_group": "I4/mcm", "property": "band gap under pressure", "method": {"name": "r²SCAN+rVV10, from cells of slightly less and more volume with the shape and atoms relaxed, at 0 K", "program": "dft", "known_error": "In our tests of r²SCAN on nine mostly stiff crystals without moments, the gap's dE/d ln V was on average 1.0 eV from the measured one and its dE/dP 7 meV per GPa, though a soft crystal's error per GPa can be many times that."}, "notes": ["The remaining notes are on the crystal's structure and ground state.", "The gap in r²SCAN+rVV10 is typically 20 to 30% too narrow, by our tests."], "caution": "The crystal's structure or ground state is in some doubt; see the notes after the results.", "values": {"gap_slope_with_pressure_meV_per_GPa": 36.8, "gap_slope_with_log_volume_eV": -1.03, "least_direct_gap_slope_with_log_volume_eV": -1.03, "hydrostatic_bulk_modulus_GPa": 27.9}, "structure": {"cell": {"a": 7.966, "c": 6.753}, "sites": [["Rb", "4a", 0, 0, 0.25], ["In", "4b", 0, 0.5, 0.25], ["S", "8h", 0.1635, 0.6635, 0]], "relaxed_in": "r²SCAN+rVV10", "starting_structure": "a calculated one from the Materials Cloud three-dimensional crystals database, as copied in the data set Massive Atomic Diversity"}, "ground_state": {"method": "r²SCAN+rVV10", "program": "dft", "energy_above_hull_meV_per_atom": 24, "band_gap_eV": 2.7, "magnetic_order": "none"}, "notes_on_the_results": {"notes": ["With 2% less and more volume (steps of 0.02 in ln V), and the shape and atoms relaxed, the pressure changes by +0.59 and −0.53 GPa, which is a bulk modulus of 27.9 GPa. Each 1% of volume changes a by 0.41% and c by 0.18%.", "The r²SCAN+rVV10 gap changes by +20 meV when squeezed and by −21 meV when stretched, so dE/d ln V is −1.03 eV and dE/dP is 36.8 meV per GPa.", "The gap stays direct, so the least direct gap has nearly the same slope.", "The remaining notes are on the crystal's structure and ground state.", "The crystal lies 24 meV per atom above another structure of this formula, a measured one (COD 1535651) in space group C2/c."]}, "run_times": {"this_property": ["r²SCAN+rVV10 relaxation in a fixed cell, 5 runs (8 atoms, 192 k-points): from 5 s (1 step) to 8 s (3 steps) on 16 vCPUs (AMD EPYC), summing to 30 s.", "r²SCAN+rVV10 single point with band energies, 3 runs (8 atoms, 45 k-points, bands at 38 k-points): 10 s each on 4 vCPUs (AMD EPYC), summing to 30 s.", "Together these used 10 vCPU-minutes."]}}